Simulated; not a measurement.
{"formula": "CsRbAuH3", "space_group": "P6_3/mmc", "property": "relaxed structure and formation energy", "method": {"name": "r²SCAN", "program": "dft", "known_error": "On compounds other than oxides and halides in our tests, it missed measured formation enthalpies by 0.06 eV per atom and volumes by 1.6% on average. Its competing phases and elements may have used any of our builds. Put on one zero, their energies agreed within 0.13 meV per atom in nine of ten, but about one magnetic run in fifty ended in another state."}, "notes": ["A learned potential took the relaxation's first steps, and DFT finished it. No distortion of lower symmetry was looked for, except any that an order of spins or orbitals brings, so the crystal may be unstable against one.", "The values with spin–orbit coupling rest on a further run, with no atom moved. All the others leave it out.", "The hull is built from a list of measured and predicted phases of these elements, in the same method. Most of those were relaxed by a learned potential and then loosely by DFT, which in a few left the potential's cell as it was.", "In our tests the cohesive energies of 22 transition metals missed by 0.4 eV per atom on average, and a compound carries its elements' errors in proportion.", "The formation energy leaves out zero-point energy, which matters with so much hydrogen.", "The formation energy is relative to bcc Cs, bcc Rb, fcc Au and H₂ molecules.", "Our list of phases has no other structure of this formula, so none was compared.", "The gap in r²SCAN is typically 20 to 30% too narrow, by our tests."], "values": {"formation_energy_eV_per_atom": -0.264, "energy_above_hull_meV_per_atom": 42, "cohesive_energy_eV_per_atom": 2.24, "band_gap_eV": 2.39, "gap_is_direct": false, "least_direct_gap_eV": 2.73, "density_g_per_cm3": 4.8, "volume_Å3_per_atom": 24.12, "magnetic_order": "none", "formation_energy_with_spin_orbit_eV_per_atom": -0.27, "band_gap_with_spin_orbit_eV": 2.36, "least_direct_gap_with_spin_orbit_eV": 2.64, "dimensions_of_bonding": 3, "is_polar": false, "nearest_neighbours_Å": {"Au–H": 1.72, "Rb–H": 2.85, "Cs–H": 3.38}, "neighbours": {"Cs": "6 H at 3.38 Å", "Rb": "6 H at 2.85 Å [RbH₆ octahedron, angles 83 to 97°]", "Au": "3 H at 1.72 Å [AuH₃ trigonal plane]", "H": "1 Au at 1.72 Å, 2 Rb at 2.85 Å and 2 Cs at 3.38 Å"}, "shortest_distances_of_other_pairs_Å": {"Cs–Au": 3.68, "Rb–Rb": 3.68}, "lowest_mixture_of_other_formulas": [{"formula": "CsAuH2", "space_group": "I4/mcm", "share_of_atoms": 0.667, "formation_energy_eV_per_atom": -0.33, "structure_is_from": "our own calculations"}, {"formula": "RbH", "space_group": "Fm-3m", "share_of_atoms": 0.333, "formation_energy_eV_per_atom": -0.257, "structure_is_from": "the Materials Project"}], "energy_above_that_mixture_meV_per_atom": 42}, "structure": {"cell": {"a": 6.742, "c": 7.355}, "sites": [["Cs", "2c", "1/3", "2/3", 0.25], ["Rb", "2a", 0, 0, 0], ["Au", "2d", "1/3", "2/3", 0.75], ["H", "6h", 0.814, 0.628, 0.25]], "relaxed_in": "r²SCAN", "before_relaxation": {"source": "a calculated one from the Alexandria database", "space_group": "P6_3/mmc", "cell": {"a": 6.722, "c": 7.466}, "sites": [["Cs", "2c", "1/3", "2/3", 0.25], ["Rb", "2a", 0, 0, 0], ["Au", "2d", "1/3", "2/3", 0.75], ["H", "6h", 0.8162, 0.6324, 0.25]]}}, "notes_on_the_results": {"notes": ["No moments survive from a start with parallel spins.", "The band gap is indirect, from K to a point near k = (0, 0, 0.35). The least direct gap lies at a point near k = (0, 0, 0.33). Here k is in the reciprocal axes of the conventional cell."]}, "run_times": {"relaxation_and_ground_state": ["The learned potential PET-MAD, first guess at the structure, which DFT may not use (12 atoms): 11 s on 4 vCPUs (Intel Xeon).", "r²SCAN single point, 3 runs (12 atoms): from 6 s (3×3×3 k-mesh) to 18 s (180 k-points) on 4 vCPUs (Intel Xeon), summing to 38 s.", "r²SCAN relaxation (12 atoms, 48 k-points, 5 steps): 20 s on 4 vCPUs (Intel Xeon).", "r²SCAN single point with band energies, 2 runs (12 atoms, 48 k-points): 10 s (bands at 16 k-points) and 13 s (bands at 30 k-points) on 4 vCPUs (Intel Xeon).", "r²SCAN+SOC single point with band energies (12 atoms, 3×3×3 k-mesh, bands at 11 k-points): 8 s on 16 vCPUs (Intel Xeon).", "Together these used 8.3 vCPU-minutes."]}}